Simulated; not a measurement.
{"formula": "Tl2FeCl4", "space_group": "P2_1", "property": "altermagnetism and spin splitting", "method": {"name": "r²SCAN+U+rVV10 (U = 2.5 eV on Fe)", "program": "dft", "known_error": "Its classing of a given order agreed with a second analysis for all 137 antiferromagnets in our tests, and r²SCAN overstated the largest splitting by 40% in the one metal that we set against photoemission (Yang et al., arXiv:2405.12575)."}, "notes": ["These values belong to the calculated collinear order, which may well not be the real one, and another order would have others.", "The remaining notes are on the crystal's structure and ground state.", "In our tests on five chlorides and bromides, the gap in r²SCAN with a U was up to 1.5 eV too narrow.", "With spin–orbit coupling a gap in r²SCAN+U+rVV10 is usually too narrow, so it needn't be nearer the real one than the gap without.", "r²SCAN+U+rVV10 can choose the wrong magnetic order, or give one to a crystal that really has none.", "With a U, an order of the d orbitals can distort a crystal far more than it really does."], "caution": "Some of these results are doubtful; see the notes after them.", "values": {"is_altermagnet": true, "largest_spin_moment_within_a_sphere_μB": 3.46, "wave_type": "d", "mean_splitting_in_the_top_1_eV_of_filled_states_eV": 0.01, "mean_splitting_in_the_bottom_1_eV_of_empty_states_eV": 0.012, "largest_splitting_in_those_filled_states_eV": 0.075, "is_clearly_below_other_sorts_of_order": false, "best_other_order_less_best_altermagnet_meV_per_magnetic_atom": -0.3}, "structure": {"cell": {"a": 6.639, "b": 6.972, "c": 9.159, "beta": 110.85}, "sites": [["Tl", "2a", 0.1829, 0, 0.0286], ["Tl", "2a", 0.3033, 0.9979, 0.5846], ["Fe", "2a", 0.2086, 0.4884, 0.7811], ["Cl", "2a", 0.0182, 0.2512, 0.2873], ["Cl", "2a", 0.0344, 0.7369, 0.2882], ["Cl", "2a", 0.3768, 0.4577, 0.0496], ["Cl", "2a", 0.4368, 0.5056, 0.6449]], "relaxed_in": "r²SCAN+U+rVV10 (U = 2.5 eV on Fe)", "starting_structure": "a calculated one from the Alexandria database"}, "ground_state": {"method": "r²SCAN+U+rVV10", "program": "dft", "energy_above_hull_meV_per_atom": 51, "magnetic_order": "antiferromagnetic"}, "notes_on_the_results": {"notes": ["In the calculated order, spins are opposed in all of the Fe–Fe pairs at 5.67 Å and in all at 6.01 Å. The real crystal's pattern can be another.", "It is an altermagnet, of d-wave type. No translation or inversion takes one spin's atoms to the other's, but a twofold screw rotation does. So the two spins' bands are split, with a sign that changes across two surfaces through Γ. Of the orders that were searched, the best that isn't an altermagnet lies within 0.5 meV per Fe of it, which is too close to rank. That compares the best order of each sort on the structure and k-points of the search's rougher runs, and so leaves out what each gains by relaxing. An order that alternates from cell to cell is no altermagnet. For each of the 7 distinct ways to double the cell, the one that is most like this order was also run, with no atom moved from this order's own relaxed structure. The lowest of those, which alternates across the (1 1 −1) planes, lies within 0.5 meV per Fe of it, which is too close to rank. The energy that is given for the best other order counts the lowest of the doubled cells too.", "The splittings leave out spin–orbit coupling, and are between each band and the same band of the other spin at its k-point. A mean splitting is over a mesh of 251 k-points that is skewed to keep off the planes where symmetry allows no splitting. The largest splitting found in the top 1 eV of the filled states is 0.075 eV, between −1.04 and −0.96 eV from the valence top, at a point near k = (0.33, 0.21, −0.06). Bands are paired in order of energy, which understates a splitting where they cross. Here k is in the reciprocal axes of the conventional cell.", "Its class and wave type belong to the distorted crystal, and can be others in space group P2_1/m, with which the relaxation began.", "The remaining notes are on the crystal's structure and ground state.", "The crystal's relaxation began in space group P2_1/m with 14 atoms in the primitive cell, and didn't keep that symmetry."]}, "run_times": {"this_property": ["r²SCAN+U+rVV10 single point with band energies (14 atoms, 96 k-points, bands at 125 k-points, spin-polarised): 2.3 min on 16 vCPUs (Intel Xeon).", "r²SCAN+U+rVV10 single point, 8 runs (spin-polarised): from 38 s (14 atoms, 96 k-points) to 98 s (28 atoms, 48 k-points) on 16 vCPUs, summing to 9.2 min.", "Together these used 3.1 vCPU-hours."]}}